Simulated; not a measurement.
{"formula": "K3PO4", "space_group": "Pnma", "property": "lattice thermal conductivity", "of": {"temperature_K": 600}, "method": {"name": "the phonons' Boltzmann equation with three-phonon, four-phonon and isotope scattering, and wave-like tunnelling between branches, on forces from r²SCAN", "program": "The DFT code, phono3py 4.13 and FourPhonon 1.3, with our own scripts for the force constants", "known_error": "In our tests near 300 K, some in PBEsol, crystals that were too anharmonic for this method or had imaginary modes came out at 0.3 to 4 times the measured value."}, "notes": ["The crystal is taken as perfectly ordered, and any mixing of its elements on one kind of site, as in a solid solution, would usually lower the conductivity, and greatly if their masses differ widely.", "An element's sites are numbered in the order in which the structure lists them.", "Wavevectors q are in the reciprocal axes of the conventional cell.", "The remaining notes are on the crystal's structure and ground state.", "The gap in r²SCAN is typically 20 to 30% too narrow, by our tests."], "caution": "Some of these results are doubtful; see the notes after them.", "values": {"conductivity_W_per_m_K": null}, "structure": {"cell": {"a": 11.17, "b": 8.066, "c": 5.95}, "sites": [["K", "4c", 0.0686, 0.25, 0.1349], ["K", "8d", 0.1438, 0.0079, 0.6955], ["P", "4c", 0.385, 0.25, 0.7837], ["O", "4c", 0.2675, 0.25, 0.9227], ["O", "4c", 0.4922, 0.25, 0.9506], ["O", "8d", 0.1096, 0.5922, 0.1359]], "relaxed_in": "r²SCAN", "starting_structure": "a calculated one from the Materials Project"}, "ground_state": {"method": "r²SCAN", "program": "dft", "energy_above_hull_meV_per_atom": 0, "magnetic_order": "none"}, "notes_on_the_results": {"notes": ["The conductivity isn't settled, since the calculation gives its phonons a mean width of 21.8% of their frequencies, counting none as over 100%, which is too wide for the method, whose limit is 8%. That width may be the method's error, since the crystal has stiff bonds, with phonons up to 1069 cm⁻¹, and where such bonds swing, as in a molecular ion, this method can overstate four-phonon scattering. Without four-phonon scattering, whose calculated rates are unsure once they are so high, the mean width would be 6.5%. The fitted force constants give no imaginary phonon.", "The solution itself came to 0.72 W/(m K), as a mean over directions. That and the figures below may be far off, and count as no values. In our tests, crystals that were too anharmonic mostly came out at 0.4 to 0.9 times their measured conductivities, but CuI at 4 times. The force constants were fitted to the forces in 46 randomly displaced supercells, with Born charges found by perturbation theory with r²SCAN.", "By direction, the solution came to 0.76 W/(m K) along a, 0.67 along b and 0.71 along c.", "The heat capacity is 2.25 MJ/(m³ K). In displacements as large as classical thermal motion's, the cubic forces are 23% of the harmonic ones. The strongest bonds set that figure, which says little of a loosely held atom. Over all the modes, most of which carry little heat, the phonons' widths are on average 21.8% of their frequencies, and would be 6.5% without four-phonon scattering. Four-phonon collisions make 32% of the scattering of those that carry the heat.", "Half of the heat is carried by phonons below 43 cm⁻¹, and nine tenths below 177, in a spectrum that reaches 1069 and whose widest gap runs from 572 to 916. Half is carried by free paths of over 3.0 nm, in modes that hold 0.43% of the heat capacity. Half is carried by phonons that are faster than 2.7 km/s, and half by those that live longer than 1.0 ps. These medians follow whichever modes still carry the heat, so more scattering can raise them.", "By frequency, in steps of 25 cm⁻¹ from zero, the shares of the heat are 19, 37, 19, 6, 4, 3, 2, 2, 3 and 1%, with 4% above 250. By branch, counted from the lowest at each wavevector, the first 6 carry 29, 21, 18, 2, 2 and 1%, and the other 90 together 27%.", "These are the 8 modes with the largest shares of the heat on this mesh of 175 wavevectors, each with its number of equivalent wavevectors, its frequency, speed and lifetime, and their joint share: branch 1 at q = (1/5, 0, 0), ×2, 17 cm⁻¹, 2.9 km/s, 14 ps, 6.5%; branch 1 at q = (0, 0, 1/7), ×2, 23 cm⁻¹, 2.8 km/s, 8.2 ps, 5.5%; branch 3 at q = (1/5, 0, 0), ×2, 30 cm⁻¹, 4.9 km/s, 3.4 ps, 4.5%; branch 3 at q = (1/5, 0, 1/7), ×4, 52 cm⁻¹, 4.9 km/s, 1.1 ps, 3.6%; branch 3 at q = (0, 0, 1/7), ×2, 40 cm⁻¹, 4.8 km/s, 1.8 ps, 3.4%; branch 2 at q = (1/5, 0, 0), ×2, 20 cm⁻¹, 3.2 km/s, 5.0 ps, 2.9%; branch 2 at q = (1/5, 1/5, 0), ×4, 30 cm⁻¹, 2.8 km/s, 2.3 ps, 2.4%; branch 1 at q = (0, 1/5, 0), ×2, 26 cm⁻¹, 3.0 km/s, 2.9 ps, 2.2%. The modes nearest Γ also stand for the longer waves that the mesh misses, so their shares, and those of the lowest frequencies, depend on the mesh. The four-phonon rates are sampled at random, so the lifetime and share of a mode that is scattered mostly that way can be far off.", "It would be 28% higher without four-phonon scattering, the same with one isotope of each element, and the same by relaxation times, which treat every collision as resisting the flow. Tunnelling between modes gives 70% of it, or 0.50 W/(m K), which is left out of the shares of the heat above. Our own correction for the longest sound waves, which phono3py's mesh samples poorly, gives 5% of the conductivity. In grains of 100 nm, whose walls scatter every phonon, it is 0.70 W/(m K), or 97% as much. That includes 0.50 W/(m K) of tunnelling, which was calculated again with the walls' scattering added to the modes' widths. Of the heat in those grains, tunnelling aside, half is carried below 48 cm⁻¹ and nine tenths below 190, and the lowest three branches carry 66%. With tunnelling, the conductivity within such a grain is 0.74 W/(m K) along a, 0.66 along b and 0.70 along c. Tunnelling isn't calculated again for the mean values without four-phonon scattering and with one isotope of each element, but is held at 0.50 W/(m K).", "By the fitted force constants, the lowest optical mode at Γ is 63 cm⁻¹, with 68% of its kinetic energy on K (41% on K2 and 26% on K1) and 32% on O (24% on O3); and the lowest mode of the waves that double the cell, at q = (1/2, 0, 0), is 43 cm⁻¹, moving the atoms mostly along c, with 56% of its kinetic energy on K (36% on K2 and 20% on K1), 30% on O (15% on O3) and 14% on P. A mode can be low because its atoms are heavy, so these shares needn't show which atom is held most loosely.", "At 600 K its phonons are strongly damped. Heat then also shifts their frequencies, which is left out, and can change the value by a third or more. The widths and the four-phonon share may be too high, and the conductivity too low, since the crystal has stiff bonds, with phonons up to 1069 cm⁻¹, and where such bonds swing, as in a molecular ion, this method can overstate four-phonon scattering.", "A separate calculation of its harmonic spectrum, by frozen waves, found no imaginary mode at its own wavevectors."]}, "run_times": {"this_property": ["Drawing of randomly displaced supercells: 4 s on 4 vCPUs (AMD EPYC).", "r²SCAN single point, 50 runs: from 9 s (96 atoms, 2 k-points) to 73 s (160 atoms, 6 k-points) on 16 vCPUs (AMD EPYC), summing to 20 min.", "r²SCAN DFPT permittivity and Born charges with their ground state (32 atoms, 16 k-points, further k-points of its own for the field's response): 24 s on 16 vCPUs (AMD EPYC).", "phono3py and FourPhonon, phonon Boltzmann transport with three-phonon scattering and randomly sampled four-phonon processes, after a fit of force constants to given forces (32 atoms, 175 three-phonon q-points): 7.0 min on 16 vCPUs (AMD EPYC).", "Together these used 7.2 vCPU-hours."]}}